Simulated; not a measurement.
{"formula": "Sr6CdSn(BO3)6", "space_group": "R-3", "property": "elastic stiffness", "method": {"name": "r²SCAN, from the stresses under strains of about 1% with the atoms relaxed, at 0 K", "program": "dft", "known_error": "In our tests of r²SCAN on semiconductors and insulators without moments, the bulk modulus was typically 6% from the measured one (167 crystals), and the shear modulus 4%, mostly too high (57)."}, "notes": ["The constants are the independent ones, in Voigt's notation, with x along a and y in the plane of a and b.", "The first three moduli are a polycrystal's, as Hill's means of Reuss's and Voigt's bounds, and they give the sound speeds and the Debye temperature. The hydrostatic bulk modulus is a single crystal's, in the limit of zero pressure. The minimum conductivity is Cahill's estimate of what vibrations alone would carry in the same solid fully disordered, at high temperature, and isn't the crystal's.", "An elastically stable crystal can still have unstable vibrations.", "The values leave out spin–orbit coupling.", "The remaining notes are on the crystal's structure and ground state.", "The gap in r²SCAN is typically 20 to 30% too narrow, by our tests."], "values": {"bulk_modulus_GPa": 85.2, "shear_modulus_GPa": 43.1, "young_modulus_GPa": 111, "poisson_ratio": 0.28, "elastically_stable": true, "elastic_constants_GPa": {"C11": 125, "C12": 44.1, "C13": 66.5, "C33": 190, "C44": 47.8, "C14": -0.4, "C15": 11.2}, "density_g_per_cm3": 4.62, "hydrostatic_bulk_modulus_GPa": 82.2, "bulk_modulus_bounds_GPa": [82.2, 88.2], "shear_modulus_bounds_GPa": [41.5, 44.7], "universal_anisotropy_index": 0.46, "bulk_over_shear_modulus": 1.97, "young_moduli_along_x_y_z_GPa": [93.5, 93.5, 138], "linear_compressibilities_along_x_y_z_per_TPa": [5.3, 5.3, 1.55], "longitudinal_sound_speed_km_per_s": 5.56, "transverse_sound_speed_km_per_s": 3.06, "mean_sound_speed_km_per_s": 3.41, "debye_temperature_K": 437, "minimum_lattice_thermal_conductivity_W_per_m_K": 1.2}, "structure": {"cell": {"a": 12.254, "c": 9.199}, "sites": [["Sr", "18f", 0.0324, 0.4661, 0.3078], ["Cd", "3a", 0, 0, 0], ["Sn", "3b", 0, 0, 0.5], ["B", "18f", 0.0573, 0.1916, 0.2392], ["O", "18f", 0.0105, 0.264, 0.1868], ["O", "18f", 0.0285, 0.8677, 0.1591], ["O", "18f", 0.0371, 0.1591, 0.3874]], "relaxed_in": "r²SCAN", "starting_structure": "a calculated one from the Materials Cloud three-dimensional crystals database, as copied in the data set Massive Atomic Diversity"}, "ground_state": {"method": "r²SCAN", "program": "dft", "energy_above_hull_meV_per_atom": 0, "magnetic_order": "none"}, "run_times": {"this_property": ["r²SCAN relaxation in a fixed cell for the elastic constants, 5 runs (32 atoms, 54 k-points): from 9 s (1 step) to 40 s (5 steps) on 16 vCPUs (AMD EPYC), summing to 2.5 min."]}}